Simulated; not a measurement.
{"formula": "CdGaSbSe", "space_group": "R3m", "property": "point defect", "of": {"defect": "C on Sb's site"}, "method": {"name": "r²SCAN+rVV10 supercell at one k-point, searched from several starting structures in PBEsol, corrected for its size, and set against HSE06's band edges", "program": "VASP 6.6.1, with our DFT code for the band edges and the permittivity, and pydefect 0.10.1 for the correction", "known_error": "Twenty-four acceptors' levels were 0.26 eV from measured ones on average, and mostly too deep; formation energies were 0.5 eV off for Schottky and Frenkel pairs, nearly all in halides, and a like calculation of neutral oxygen vacancies was 0.8 eV off."}, "notes": ["Charges from +1 to −1 were calculated, in a supercell of 48 atoms whose images lie 11.4 Å apart. There, at one mean-value k-point, away from Γ, VASP relaxed eight defect structures with PBEsol, and then, with r²SCAN+rVV10, the best at each charge that the defect held. A relaxation stops, often at its first step in the second functional, once it is predicted to gain under 4 meV more in the first or 8 meV in the second, and that gain is counted. One that runs out of steps may have up to 50 meV left. The size correction (after Kumagai and Oba) uses a static permittivity of 12.5 to 12.9 by axis.", "Only the nearest neighbours are listed, so longer bonds may be left out.", "The remaining notes are on the crystal's structure and ground state.", "Without spin–orbit coupling, a narrow gap in r²SCAN+rVV10 of a compound of Sb, Te, Hg or Tl can be too wide as well as too narrow.", "With spin–orbit coupling a gap in r²SCAN+rVV10 is usually too narrow, so it needn't be nearer the real one than the gap without."], "structure": {"cell": {"a": 4.305, "c": 21.238}, "sites": [["Cd", "3a", 0, 0, 0], ["Ga", "3a", 0, 0, 0.4956], ["Sb", "3a", 0, 0, 0.8692], ["Se", "3a", 0, 0, 0.3799]], "relaxed_in": "r²SCAN+rVV10", "starting_structure": "a guess, made by putting other elements into a structure that a learned potential had relaxed, and scaling its cell"}, "values": {"host_band_gap_eV": 0.97, "stable_charges": [0, -1], "transition_levels": [{"charges": "0/-1", "above_valence_band_eV": 0.03, "below_conduction_band_eV": 0.94, "kind": "shallow acceptor"}], "formation_energy_with_fermi_level_at_valence_band_top_eV": {"0": 2.82, "-1": 2.85}, "formation_energy_with_fermi_level_in_mid_gap_eV": 2.36, "growth_for_these_energies": {"favours_the_defect": "most", "chemical_potentials_from_elements_at_0_K_eV": {"C": 0.0, "Sb": -0.41}, "in_equilibrium_with": ["the phases into which the crystal would decompose, in its place", "elemental C", "elemental Ga", "solid GaSb from the Materials Project"]}}, "ground_state": {"method": "r²SCAN+rVV10", "program": "our DFT code", "energy_above_hull_meV_per_atom": 13, "magnetic_order": "none"}, "notes_on_the_results": {"notes": ["Aligned by the mean electrostatic potential, HSE06's valence-band top lies 0.16 eV below r²SCAN+rVV10's, and its conduction-band bottom 0.21 eV above r²SCAN+rVV10's, whose gap is 0.59 eV with the supercell's settings. These values leave out spin–orbit coupling, which narrows the ground state's gap by 0.20 eV. Unless it is said below, a deep level stays put while those edges move, so its depth changes by that edge's shift.", "The level (0/−1) is shallow: no deeper state of its hole was found by a search that began in PBEsol, and a hydrogen-like model with a calculated band mass of 0.31 free-electron masses binds it by roughly 0.026 eV.", "At a charge of −1, it has 3 Ga at 2.05 Å and 1 Cd at 2.28 Å, where Sb had 3 Ga at 2.63 Å and 1 Cd at 2.78 Å.", "These energies put the crystal 13 meV per atom above its competing phases of other formulas, which is within the functional's error, so it is taken as level with them, which narrows the chemical potentials' range or fixes them."]}, "run_times": {"this_property": ["Our DFT code, r²SCAN single point, 2 runs (4 atoms): 6 s (108 k-points) and 8 s (392 k-points) on 4 vCPUs (AMD EPYC).", "Our DFT code, r²SCAN single point with band energies, 4 runs (4 atoms, 196 k-points): from 7 s (bands at 21 k-points) to 24 s (bands at 150 k-points) on 4 vCPUs (AMD EPYC), summing to 47 s.", "Our DFT code, HSE06 single point with band energies (4 atoms, 196 k-points, bands at 3 k-points): 65 s on 16 vCPUs (AMD EPYC).", "Our DFT code, r²SCAN single point with band energies (4 atoms, 196 k-points, bands at 4 k-points): 8 s on 4 vCPUs (AMD EPYC).", "Our DFT code, r²SCAN DFPT Γ-point phonons, permittivity and Born charges with their ground state (4 atoms, 392 k-points, further k-points of its own for the field's response): 49 s on 16 vCPUs (AMD EPYC).", "pydefect, finite-size charge corrections, 7 runs: 2 to 3 s each on 4 vCPUs (AMD EPYC), summing to 17 s.", "Its runs, timed or not, include those on the perfect crystal, and any on an element, but not those behind its hull of competing phases."]}}